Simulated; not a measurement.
{"material": "amorphous SiO₂/largely crystalline HfO₂ with an oxide layer of 75% Al and 25% Li", "family": "dipole layers between amorphous silica and largely crystalline hafnia", "design": {"dopant": "Al", "codopant": "Li", "share": 25}, "added_cations_1e14_per_cm2": {"Al": 5.44, "Li": 1.81}, "method": "Learned potentials made this structure. NEP89 quenched the two films, and PET-MAD relaxed them, and then, with every mass set to 25 u, melted the middle of the stack at 5000 K, held it at 3200 K for 4.5 ps, cooled it to 1400 K in 9 ps and then to 100 K, and relaxed it. r²SCAN at 500 eV (PAW, Γ point, dipole correction) then relaxed it for up to 12 steps, towards 0.12 eV/Å. Atoms tagged 0 stayed where the potentials put them, and those tagged 2 moved as one body. The undoped stacks' and crystalline oxides' values were calculated beforehand in the DFT code, with the same PAW files. A threshold shift is the vacuum step of a blank, which is the same stack with a layer of HfO₂, less this stack's.", "check_against_measurements": "This method missed its check: for six elements, differences between mean shifts were 0.32 V off, where 0.25 was allowed and predicting no change gives 0.44. That supports a large change's direction, and not its size. The other quantities are unchecked. Measured with Al alone, in other stacks: +40 mV for each 10¹⁴/cm² (Suarez-Segovia et al., IEEE Electron Device Letters), and +0.12 V for 0.56 nm of its oxide (Zheng et al., IEEE Transactions on Electron Devices, 2022). No measured shift was compared for Li.", "limits": "There is no silicon channel, gate metal or fixed charge, and the layer was put at the interface by hand. The potentials have no explicit long-range electrostatics. PET-MAD's energies favour large dipoles more than r²SCAN's do, so it probably exaggerates differences between layers. The slab's free faces can set its gap. The melt's height is fixed by an assumed volume for each oxide, which the added thickness mostly repeats.", "note": "This is one small glass. Its step scatters from glass to glass by 0.6 to 1.2 V, depending on the layer, so only the mean of many is a prediction. A state's shares are as the DFT code divides it among the atoms, and another division would give other shares.", "zero_of_the_shifts": "The blank only adds HfO₂ to HfO₂, which should shift nothing, yet its vacuum step lies 0.26 ± 0.05 V from that of the stack with no layer, for an unknown cause. So the zero of these shifts is unsure by about that much, and those from the blank were mostly more negative than the measured ones.", "threshold_shift_of_all_cells_V": {"mean": -0.305, "standard_error": 0.081, "cells": 128, "mean_from_the_stack_with_no_layer": -0.041}, "r2SCAN": {"vacuum_step_hafnia_less_silica_eV": -1.361, "slab_gap_eV": 3.563, "highest_filled_state_shares": {"Si": 0.0, "O": 0.94, "Hf": 0.06, "Al": 0.0, "Li": 0.0}, "lowest_empty_state_shares": {"Si": 0.0, "O": 0.39, "Hf": 0.61, "Al": 0.0, "Li": 0.0}, "threshold_shift_V": 0.2, "largest_force_left_eV_per_angstrom": 0.074, "dopants": {"Al": {"effective_coordination_number": 3.96, "oxygen_bond_angstrom": 1.778, "share_of_its_oxygens_on_Si": 0.33, "share_of_its_oxygens_on_Hf": 0.61}, "Li": {"effective_coordination_number": 3.06, "oxygen_bond_angstrom": 2.005, "share_of_its_oxygens_on_Si": 0.57, "share_of_its_oxygens_on_Hf": 0.43}}, "Si_O_Si_bridges": 42, "oxygens_on_one_Si": 13, "O_O_bonds": 0}, "structure_from_the_learned_potentials": {"cell_angstrom": [10.5, 10.5, 29.0], "elements": "Si Si O O Si O Si O Si Si O O O O O O Si O O Si O O Si O O O O O Si O O O O Si O O Si Si O O Si O Si Si O O Si Si O O O O O O Si O O O O O O O Si O O Si O Si Si O O Si O O O O O O Hf O Hf O O O Hf O O O O O O O Hf O O Hf O O O Hf O Hf Hf Hf Hf O Hf O Hf Hf O Hf O O O O O Hf O O Hf Hf O O Hf Hf O O O O O O O O O Hf Hf O O O Hf O Hf Hf O Al O Al Li O Al O O Al O O Al Al Li O O O", "tags": "010100001110000111011110010011111110011000011100010101100011100111101110222111122111211111221222111121221221211221212112212121111211122211211112111111111111111111", "positions_angstrom": [[4.026, 0.804, 6.464], [7.701, 4.156, 12.142], [7.85, 9.579, 5.618], [7.522, 6.966, 10.262], [6.425, 9.243, 6.376], [7.815, 1.216, 8.832], [9.622, 6.257, 6.294], [5.628, 2.714, 9.112], [4.545, 8.03, 10.893], [2.589, 2.617, 11.221], [1.217, 5.516, 12.012], [0.784, 2.546, 5.774], [5.471, 4.987, 5.825], [0.204, 5.222, 5.593], [9.85, 6.064, 7.912], [5.078, 7.607, 9.408], [6.958, 2.141, 9.943], [1.548, 9.864, 9.64], [6.724, 6.075, 7.886], [6.266, 6.474, 9.363], [10.165, 4.625, 10.03], [3.545, 3.795, 10.596], [0.143, 4.334, 11.54], [9.876, 7.841, 5.947], [8.093, 5.905, 5.784], [3.572, 9.3, 11.053], [2.8, 4.302, 5.713], [1.184, 4.244, 7.786], [6.679, 6.029, 14.253], [6.682, 1.203, 11.28], [1.684, 6.139, 9.462], [2.475, 1.682, 9.913], [6.505, 4.662, 15.187], [4.673, 4.004, 9.428], [5.605, 5.165, 10.036], [3.598, 0.368, 7.998], [8.024, 10.09, 8.742], [2.004, 6.554, 10.99], [5.307, 6.901, 14.303], [4.524, 2.376, 6.308], [1.084, 0.961, 6.077], [5.212, 10.276, 5.992], [9.383, 9.387, 6.188], [7.494, 8.308, 11.222], [9.325, 4.29, 12.47], [3.132, 2.111, 12.647], [1.238, 4.073, 6.174], [2.177, 0.593, 8.787], [4.113, 4.438, 7.965], [5.84, 0.936, 13.893], [6.049, 7.687, 5.977], [3.574, 6.749, 11.345], [2.629, 0.649, 5.596], [8.055, 9.483, 10.228], [7.768, 6.678, 17.96], [6.734, 9.429, 7.978], [9.28, 9.691, 7.793], [1.032, 0.646, 7.664], [7.66, 3.488, 10.623], [1.037, 3.016, 11.532], [1.262, 7.937, 11.337], [10.432, 10.447, 5.495], [4.257, 4.004, 6.408], [8.461, 1.012, 13.44], [6.984, 5.508, 12.685], [1.938, 9.407, 11.124], [8.364, 8.362, 12.537], [0.467, 5.274, 8.806], [6.992, 1.441, 12.885], [5.904, 8.412, 11.692], [1.438, 10.214, 12.401], [6.55, 6.152, 6.291], [5.57, 9.721, 22.693], [8.035, 8.302, 21.35], [3.02, 9.844, 22.806], [3.847, 1.247, 17.068], [9.257, 0.625, 16.751], [0.233, 1.1, 20.772], [2.626, 2.856, 17.326], [0.043, 9.872, 22.849], [9.871, 1.298, 22.496], [6.209, 3.003, 17.978], [0.28, 8.071, 20.733], [1.301, 1.198, 17.183], [9.638, 4.635, 22.363], [0.922, 5.613, 15.178], [1.888, 0.266, 14.922], [6.716, 10.305, 19.133], [9.14, 2.768, 18.597], [0.911, 6.337, 18.655], [3.131, 6.502, 22.734], [8.06, 4.45, 21.179], [5.272, 1.222, 18.519], [0.635, 2.961, 22.643], [8.504, 6.328, 22.824], [6.791, 9.906, 21.123], [7.974, 6.592, 19.558], [0.823, 4.064, 17.031], [5.534, 4.831, 20.695], [1.952, 6.234, 16.84], [5.599, 1.246, 20.887], [4.813, 7.975, 18.509], [4.274, 8.184, 22.244], [1.964, 2.957, 21.117], [7.832, 9.752, 17.453], [2.787, 8.211, 20.83], [1.676, 9.908, 21.2], [8.807, 5.328, 17.477], [4.326, 0.998, 22.497], [10.384, 1.147, 18.615], [1.335, 8.363, 16.994], [9.697, 7.977, 22.401], [0.444, 6.387, 22.705], [5.501, 8.215, 20.521], [2.865, 4.749, 20.889], [9.045, 3.186, 15.612], [5.852, 1.688, 23.505], [4.854, 4.644, 18.758], [6.342, 0.585, 16.836], [8.722, 2.907, 23.205], [7.0, 6.276, 21.307], [10.257, 4.385, 18.738], [8.11, 0.818, 21.775], [9.309, 9.922, 18.944], [4.394, 4.885, 22.398], [9.789, 1.021, 14.887], [1.379, 9.943, 19.073], [4.375, 9.543, 15.497], [3.325, 4.781, 17.335], [3.551, 2.962, 22.568], [4.02, 9.769, 18.468], [3.956, 6.401, 19.207], [3.124, 2.938, 15.316], [5.623, 6.714, 22.681], [2.804, 1.093, 20.976], [1.758, 6.412, 21.136], [7.505, 3.927, 16.735], [3.911, 2.832, 19.036], [6.083, 4.24, 23.185], [0.273, 4.792, 20.706], [2.636, 10.11, 16.952], [6.638, 7.982, 17.67], [0.113, 8.333, 18.599], [6.912, 2.755, 22.265], [7.461, 9.471, 15.293], [5.908, 10.375, 15.275], [6.429, 5.568, 17.761], [8.516, 8.462, 14.263], [1.477, 6.453, 13.692], [6.928, 3.058, 13.055], [1.358, 9.373, 13.952], [8.97, 7.842, 17.464], [3.697, 7.345, 16.686], [2.295, 1.901, 14.197], [1.236, 2.895, 19.168], [0.622, 2.544, 14.396], [0.135, 4.004, 15.37], [4.046, 7.879, 14.997], [4.905, 3.03, 14.312], [2.428, 7.985, 14.22], [10.115, 9.395, 14.466], [7.984, 6.843, 14.767]]}, "structure_after_r2SCAN": {"cell_angstrom": [10.5, 10.5, 29.0], "elements": "Si Si O O Si O Si O Si Si O O O O O O Si O O Si O O Si O O O O O Si O O O O Si O O Si Si O O Si O Si Si O O Si Si O O O O O O Si O O O O O O O Si O O Si O Si Si O O Si O O O O O O Hf O Hf O O O Hf O O O O O O O Hf O O Hf O O O Hf O Hf Hf Hf Hf O Hf O Hf Hf O Hf O O O O O Hf O O Hf Hf O O Hf Hf O O O O O O O O O Hf Hf O O O Hf O Hf Hf O Al O Al Li O Al O O Al O O Al Al Li O O O", "tags": "010100001110000111011110010011111110011000011100010101100011100111101110222111122111211111221222111121221221211221212112212121111211122211211112111111111111111111", "positions_angstrom": [[4.026, 0.804, 6.464], [7.794, 4.024, 12.11], [7.85, 9.579, 5.618], [7.571, 6.944, 10.211], [6.425, 9.243, 6.376], [7.815, 1.216, 8.832], [9.622, 6.257, 6.294], [5.628, 2.714, 9.112], [4.594, 8.019, 10.888], [2.66, 2.587, 11.191], [1.25, 5.505, 11.95], [0.784, 2.546, 5.774], [5.471, 4.987, 5.825], [0.204, 5.222, 5.593], [9.85, 6.064, 7.912], [5.115, 7.61, 9.4], [6.946, 2.116, 9.912], [1.574, 9.888, 9.679], [6.724, 6.075, 7.886], [6.286, 6.464, 9.359], [10.207, 4.565, 10.021], [3.581, 3.804, 10.601], [0.213, 4.287, 11.52], [9.876, 7.841, 5.947], [8.093, 5.905, 5.784], [3.63, 9.296, 11.05], [2.8, 4.302, 5.713], [1.184, 4.244, 7.786], [6.794, 5.866, 14.171], [6.616, 1.152, 11.205], [1.672, 6.173, 9.434], [2.46, 1.75, 9.832], [6.614, 4.494, 15.099], [4.69, 4.011, 9.422], [5.634, 5.157, 10.033], [3.598, 0.368, 7.998], [8.024, 10.09, 8.742], [2.034, 6.562, 10.956], [5.424, 6.715, 14.182], [4.524, 2.376, 6.308], [1.084, 0.961, 6.077], [5.212, 10.276, 5.992], [9.383, 9.387, 6.188], [7.552, 8.261, 11.183], [9.409, 4.166, 12.461], [3.256, 1.96, 12.534], [1.238, 4.073, 6.174], [2.177, 0.593, 8.787], [4.113, 4.438, 7.965], [5.894, 0.785, 13.813], [6.049, 7.687, 5.977], [3.607, 6.741, 11.303], [2.629, 0.649, 5.596], [8.076, 9.478, 10.225], [8.035, 6.457, 17.757], [6.734, 9.429, 7.978], [9.28, 9.691, 7.793], [1.032, 0.646, 7.664], [7.716, 3.414, 10.586], [1.132, 2.995, 11.576], [1.316, 7.945, 11.351], [10.432, 10.447, 5.495], [4.257, 4.004, 6.408], [8.494, 0.83, 13.251], [7.079, 5.379, 12.606], [1.999, 9.411, 11.144], [8.474, 8.215, 12.457], [0.467, 5.274, 8.806], [7.012, 1.315, 12.788], [5.967, 8.374, 11.684], [1.528, 10.193, 12.45], [6.55, 6.152, 6.291], [5.877, 9.484, 22.469], [8.342, 8.065, 21.126], [3.327, 9.608, 22.582], [3.988, 1.027, 16.973], [9.392, 0.467, 16.598], [0.524, 0.849, 20.551], [2.777, 2.639, 17.19], [0.35, 9.636, 22.625], [10.178, 1.062, 22.272], [6.317, 2.797, 17.789], [0.587, 7.848, 20.522], [1.445, 1.002, 17.036], [9.945, 4.399, 22.139], [1.087, 5.344, 14.988], [2.201, 0.007, 14.884], [6.948, 10.075, 18.934], [9.289, 2.591, 18.412], [1.107, 6.105, 18.444], [3.438, 6.266, 22.51], [8.366, 4.213, 20.955], [5.45, 0.977, 18.372], [0.942, 2.724, 22.418], [8.811, 6.091, 22.6], [7.098, 9.67, 20.899], [8.435, 6.332, 19.336], [0.961, 3.834, 16.864], [5.841, 4.594, 20.485], [2.115, 5.996, 16.639], [5.906, 1.009, 20.663], [5.03, 7.725, 18.312], [4.582, 7.948, 22.02], [2.271, 2.72, 20.893], [8.029, 9.544, 17.274], [3.094, 7.975, 20.606], [1.983, 9.671, 20.976], [9.024, 5.118, 17.188], [4.633, 0.762, 22.273], [10.536, 0.969, 18.434], [1.517, 8.117, 16.794], [10.004, 7.74, 22.177], [0.751, 6.151, 22.481], [5.819, 7.946, 20.304], [3.172, 4.513, 20.665], [9.166, 2.959, 15.406], [6.159, 1.452, 23.28], [5.02, 4.404, 18.61], [6.517, 0.397, 16.689], [9.029, 2.671, 22.981], [7.308, 6.04, 21.082], [10.412, 4.217, 18.573], [8.417, 0.581, 21.551], [9.533, 9.697, 18.757], [4.701, 4.649, 22.174], [9.807, 0.874, 14.709], [1.627, 9.694, 18.838], [4.576, 9.296, 15.436], [3.478, 4.558, 17.206], [3.858, 2.726, 22.343], [4.271, 9.534, 18.343], [4.167, 6.184, 19.068], [3.258, 2.716, 15.195], [5.93, 6.478, 22.456], [3.112, 0.857, 20.751], [2.065, 6.175, 20.911], [7.657, 3.711, 16.598], [4.071, 2.61, 18.936], [6.39, 4.004, 22.96], [0.569, 4.593, 20.501], [2.788, 9.898, 16.882], [6.88, 7.734, 17.527], [0.307, 8.094, 18.401], [7.219, 2.518, 22.041], [7.616, 9.31, 15.146], [6.042, 10.186, 15.152], [6.674, 5.339, 17.696], [8.668, 8.269, 14.168], [1.579, 6.32, 13.604], [7.024, 2.923, 13.018], [1.5, 9.2, 13.932], [9.196, 7.649, 17.212], [3.881, 7.076, 16.549], [2.464, 1.625, 14.087], [1.391, 2.704, 18.997], [0.772, 2.25, 14.292], [0.284, 3.754, 15.208], [4.184, 7.686, 14.886], [5.004, 2.981, 14.31], [2.567, 7.795, 14.117], [10.249, 9.222, 14.377], [8.103, 6.667, 14.69]]}, "run_times": ["melt and quench of 2 cells with the learned potential PET-MAD, 64 runs (162 atoms): 2,732 to 5,122 s each on 4 vCPUs (AMD EPYC, Intel Xeon).", "r²SCAN relaxation, 128 runs (162 atoms): 128 to 1,038 s each on 16 vCPUs (AMD EPYC, Intel Xeon).", "HSE06 single point, 4 runs (162 atoms): 562 to 957 s each on 16 vCPUs (AMD EPYC, Intel Xeon)."]}